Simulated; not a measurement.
{"formula": "Co3N", "space_group": "P6_322", "property": "magnetic ground state among collinear orders", "method": {"name": "r²SCAN", "program": "dft", "known_error": "On metals of V to Ni other than oxides and halides in our tests, it told rightly whether a magnet has a net moment or is an antiferromagnet in 82 of 96, made strong magnets' net moments 14% too large on average, and gave moments to 13 of 22 that have no magnetic order."}, "notes": ["The moments are spins alone, and a site's is that within a sphere whose radius is about 0.4 of its atom's shortest bond.", "r²SCAN can give a metal moments that are too large, or that the real one lacks, and can choose the wrong order.", "r²SCAN puts the magnetic metals Cr, Fe and Co too low in energy beside many of their compounds, so this crystal's energy above the hull may be too high."], "caution": "Some of these results are doubtful; see the notes after them.", "values": {"magnetic_order": "antiferromagnetic", "kind_of_order_is_decided_in_this_method": true, "net_moment_μB_per_formula_unit": 0.0, "site_moments_μB": {"Co": [1.35, -1.35], "N": [0.05, -0.05, 0.0]}, "list_of_orders": [{"order": "the ground state's order (spins opposed in none of the Co–Co pairs at 2.55 Å, half of the bridged Co–Co pairs at 2.59 Å, 1/6 of the Co–Co pairs at 2.66 Å and half of the bridged Co–Co pairs at 3.74 Å)", "energy_meV_per_magnetic_atom": -11.8}, {"order": "spins opposed in none of the Co–Co pairs at 2.55 Å, none of the bridged Co–Co pairs at 2.59 Å, 2/3 of the Co–Co pairs at 2.66 Å and 2/3 of the bridged Co–Co pairs at 3.74 Å", "energy_meV_per_magnetic_atom": -0.1}, {"order": "parallel spins", "energy_meV_per_magnetic_atom": 0}, {"order": "spins opposed in none of the Co–Co pairs at 2.55 Å, all of the bridged Co–Co pairs at 2.59 Å, 1/3 of the Co–Co pairs at 2.66 Å and all of the bridged Co–Co pairs at 3.74 Å", "energy_meV_per_magnetic_atom": 22}]}, "structure": {"cell": {"a": 4.538, "c": 4.339}, "sites": [["Co", "6g", 0.3263, 0, 0], ["N", "2c", "1/3", "2/3", 0.25]], "relaxed_in": "r²SCAN", "starting_structure": "a calculated one from the Materials Cloud three-dimensional crystals database, as copied in the data set Massive Atomic Diversity"}, "ground_state": {"method": "r²SCAN", "program": "dft", "energy_above_hull_meV_per_atom": 174}, "notes_on_the_results": {"notes": ["By their coarse meshes of k-points, the list's energies can be several meV off.", "Spins are parallel out to 2.56 Å, and opposed in half of the Co–Co pairs at 2.63 Å and in none at 2.65 Å. The spins form (001) layers 2.2 Å apart, two up and two down. The pairs that N bridges at over 140° are Co–N–Co at 3.75 Å (178°), half opposed.", "This is the lowest state found from 14 collinear starts. The list's distances and energies, per Co, are from rougher runs with fewer k-points, on the structure relaxed from parallel spins. With the two compared states relaxed and with the full k-points, this state lies 21 meV per Co below parallel spins. The list leaves out further states, from +31 up.", "In its magnetic order, a distortion shifts atoms by up to 0.03 Å, which is averaged out in the structure that is given."]}}